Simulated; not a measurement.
{"film": "amorphous In–Ga–Zn oxide (In:Ga:Zn = 3:2:1)", "defect": "one H in an oxygen vacancy", "method": "Plane-wave PAW DFT in VASP 6.6.1, with the potentials In_d, Ga_d_GW, Zn, O and H, at 450 eV, in a periodic amorphous cell of about 72 metal atoms, made self-consistent at the one k-point (¼, ¼, ¼). Each run begins with a rough one in PBEsol, which in a charged cell gives a BRMIX warning, as it starts from neutral atoms. Every run is a single point at a structure that r²SCAN relaxed in our DFT code, in a cell that a learned potential had quenched. A defect's structure is a minimum from a search about one site. It needn't be the lowest there, nor its charge the stable one. The cell has one defect for about 100 O, and a uniform background cancels any charge. Its O are matched to the perfect film's by the least movement, which also names any vacant site, and a distance from the defect is from the nearest of that site and its H. r²SCAN and LAK are meta-GGAs, and HSE06 is a screened hybrid. A quadrupole coupling, as NMR sees it, is C_Q = eQV_zz/h, where V_zz is the largest principal value in size of the electric field gradient at the nucleus, with the atoms at rest and no spin. η is that tensor's asymmetry, from 0 to 1, and near 1 the sign of C_Q means little. Q is 2.85783 for ²H, −25.58 for ¹⁷O, 772 for ¹¹⁵In, 107 for ⁷¹Ga and 122 for ⁶⁷Zn, in mb (Pyykkö, Mol. Phys. 116, 1328, 2018), the last good to 8%. The cores are frozen, so their polarisation is left out. The atoms described are any H, any hydroxyl's O, the nearest metal to any H on metal and, where electrons are trapped, the nearby metal or pair of metals whose spheres gain most s electrons in r²SCAN. Beside an H, those must also match the metals that hold the electrons in our DFT code. If that leaves no O or no metal, the most changed one is added, which is that within 4 Å whose 1s level the defect moves most, up or down. In, Ga and Zn count as bonded to O within 2.65, 2.35 and 2.5 Å, and to H within 2.45, 2.2 and 2.25, and H to O within 1.3.", "film's_making": "The film is modelled by 8 cubic, periodic and stoichiometric cells of 174 atoms, with no surface and no hydrogen of their own. A learned potential cooled each from a melt, at 10 K/ps from 1,900 to 700 K, at no pressure. r²SCAN relaxed the cells to zero pressure, though a cube keeps a shear stress of about 1 GPa, and aged them: it put a vacancy (neutral, and +2) or a proton at each O, or a hydride beside each metal atom, relaxed, undid that and relaxed again, and kept any form that was over 0.04 eV lower with no O–O or metal–metal bond. A wider search can still find lower ones. A sputtered or ALD film isn't made so, and its structure may differ.", "known_errors": "Against PySCF's r²SCAN with all electrons in 11 small molecules, the gradients at In, Ga and Zn were on average 10 to 12% too small with the usual potentials, and 2 to 4% with semicore ones, which free the next s and p shells. With either they were about 4% too small at O, and 3% too large at H. In four cells of amorphous InGaZnO₄, semicore potentials raised In's by 10%, Ga's by 9% and Zn's by 4%. No value here is corrected for that. In five defects' cells with the usual potentials, a cutoff of 600 eV or four k-points moved an element's in r²SCAN by under 1% on average. No larger cell was tried, and no second code has repeated a film.", "lab_check": "Against seven measured couplings of Zn, Ga and O in crystalline oxides and hydroxides, r²SCAN's median miss was 20%, which misses our bar of 15%, LAK's 20% and HSE06's 18%. r²SCAN's were 20 to 26% too small at three Ga, 43% at the one Zn, and up to 17% too large at three O. With semicore potentials, which we tried afterwards, its median miss was 18%. We found none at In or H, or in a film.", "series": "Quadrupole couplings: single H atoms in oxygen vacancies in amorphous In–Ga–Zn oxide (In:Ga:Zn = 3:2:1)", "cell": {"name": "cell 8, site 126", "atoms_with_no_defect": "In36 Ga24 Zn12 O102", "side_Å": 13.08, "film's_density_g/cm³": 6.15}, "charge": "+1", "hydrogen_is": "H on metal", "metals_about_the_vacant_site_in_the_perfect_film": "InGaZn", "atoms_within_4_Å_of_the_defect_or_described_below,_by_their_numbers_in_this_cell,_xyz_in_Å": "the vacant site: -0.06 0.01 -0.08; H 173: 0.00 0.00 0.00; Ga 50: -1.26 0.32 1.23; In 15: 1.17 -1.62 0.30; Zn 68: 0.27 2.25 -0.66; O 147: -0.55 -1.52 1.90; O 135: -1.57 2.00 0.30; O 74: 2.13 -0.45 1.88; O 171: 2.35 1.78 -0.46; O 93: -2.91 -0.33 0.77; O 131: 0.91 2.29 1.72; Ga 36: 2.43 1.34 1.31; O 151: 2.70 -1.13 -1.12; O 170: -1.05 0.88 3.02; O 118: 0.03 2.45 -2.57; O 75: -1.14 -0.01 -3.40; In 27: 0.75 -0.65 3.50; O 97: 1.00 -3.36 -1.07; In 11: -3.54 1.37 -0.51; O 80: 1.71 0.41 -3.46; O 99: -1.30 -2.66 -2.52; O 120: 1.22 -3.32 1.66; In 19: 3.21 0.85 -2.15; Ga 56: 0.13 1.23 -3.87", "about_this_form": ["A wider search in r²SCAN has since found a lower form at this site and charge.", "The perfect film here is a lower form of the cell, to which the search for this defect led."], "nuclei": [{"nucleus": "²H of atom 173", "is": "an H on metal", "neighbours_(and_how_many_O_each_metal_has)": "Ga at 1.79 Å (4 O), In at 2.02 Å (5 O); nearest O at 2.49 and 2.56 Å", "C_Q_MHz": {"r²SCAN": 0.036, "LAK": 0.038, "HSE06": 0.038}, "η": {"r²SCAN": 0.74, "LAK": 0.74, "HSE06": 0.73}}, {"nucleus": "¹⁷O of atom 135", "is": "the most changed O within 4 Å", "neighbours_(and_how_many_O_each_metal_has)": "Ga at 1.95 Å (4 O), Zn at 2.09 Å (5 O), In at 2.20 Å (5 O), In at 2.23 Å (6 O)", "from_the_defect_Å": 2.53, "in_the_perfect_film": "Ga at 1.99 Å (5 O), In at 2.14 Å (5 O), In at 2.15 Å (6 O), Zn at 2.19 Å (4 O)", "moved_from_there_Å": 0.15, "in_the_perfect_film_in_r²SCAN": {"C_Q_MHz": 2.11, "η": 0.48}, "C_Q_MHz": {"r²SCAN": 2.65, "LAK": 2.49, "HSE06": 2.76}, "η": {"r²SCAN": 0.57, "LAK": 0.55, "HSE06": 0.61}}, {"nucleus": "⁷¹Ga of atom 50", "is": "the nearest metal to an H on metal", "neighbours": "O at 1.83, 1.89, 1.95 and 2.08 Å; H at 1.79 Å; nearest metal In at 3.06 Å", "from_the_defect_Å": 1.79, "in_the_perfect_film": "O at 1.85, 1.86, 1.90, 1.99 and 2.10 Å; nearest metal Zn at 2.92 Å", "moved_from_there_Å": 0.08, "in_the_perfect_film_in_r²SCAN": {"C_Q_MHz": 13.7, "η": 0.67}, "C_Q_MHz": {"r²SCAN": -9.1, "LAK": -9.1, "HSE06": -9.7}, "η": {"r²SCAN": 0.88, "LAK": 0.86, "HSE06": 0.87}}], "other_atoms_within_4_Å": {"columns": "the atom (and its neighbours), its distance from the defect in Å, C_Q in MHz in the perfect film in r²SCAN, the same here in r²SCAN, LAK and HSE06, and η here in r²SCAN", "rows": ["In 15 (5 O and 1 H, was 6 O) 2.02 -175 186 182 198 0.40", "Zn 68 (5 O, was 4 O) 2.33 -32.4 19.3 19.7 19.4 0.31", "O 147 (In2Ga2) 2.49 4.20 -2.68 2.64 -2.73 0.99", "O 74 (In3Ga) 2.88 -1.61 1.62 -1.52 1.69 0.95", "O 171 (In2GaZn) 2.99 -2.59 -2.51 -2.36 -2.62 0.57", "O 93 (InGa2) 3.00 5.67 5.50 5.10 5.77 0.44", "O 131 (In2GaZn, was In2Ga) 3.01 3.66 2.95 -2.84 3.07 0.99", "Ga 36 (4 O) 3.07 -18.6 -20.9 -20.9 -21.9 0.67", "O 151 (In2Ga2) 3.13 -2.46 -3.10 -2.89 -3.28 0.49", "O 170 (In2Ga2) 3.32 3.49 3.11 2.87 3.23 0.81", "O 118 (GaZn2) 3.48 5.24 5.00 4.73 5.14 0.59", "O 75 (InGa2) 3.49 3.97 3.70 3.33 3.88 0.58", "In 27 (6 O) 3.64 -97 -90 -89 -95 0.56", "O 97 (In2Ga2) 3.66 2.79 2.82 2.66 2.91 0.42", "In 11 (6 O) 3.77 -119 -101 -100 -105 0.41", "O 80 (InGa2) 3.83 5.13 5.10 4.62 5.36 0.18", "O 99 (InGa2) 3.83 5.84 5.75 5.35 5.96 0.12", "O 120 (In3Ga) 3.90 2.34 2.33 2.24 2.44 0.90", "In 19 (6 O) 3.95 -198 -208 -206 -218 0.74", "Ga 56 (4 O) 3.98 -18.7 -17.9 -17.9 -18.8 0.75"]}, "run_times": ["r²SCAN ground state, with core levels and field gradients, in VASP, 2 runs (174 atoms): 708 to 783 s each on 16 vCPUs (AMD EPYC, Intel Xeon).", "LAK ground state, with core levels and field gradients, in VASP (174 atoms): 762 s on 16 vCPUs (Intel Xeon).", "HSE06 ground state, with core levels and field gradients, in VASP (174 atoms): 5,046 s on 16 vCPUs (AMD EPYC)."]}